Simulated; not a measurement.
{"material": "amorphous SiO₂/largely crystalline HfO₂ with an oxide layer of 50% Lu and 50% Yb", "family": "dipole layers between amorphous silica and largely crystalline hafnia", "design": {"dopant": "Lu", "codopant": "Yb", "share": 50}, "added_cations_1e14_per_cm2": {"Lu": 3.63, "Yb": 3.63}, "method": "Learned potentials made this structure. NEP89 quenched the two films, and PET-MAD relaxed them, and then, with every mass set to 25 u, melted the middle of the stack at 5000 K, held it at 3200 K for 4.5 ps, cooled it to 1400 K in 9 ps and then to 100 K, and relaxed it. r²SCAN in VASP at 420 eV (PAW, Γ point, dipole correction) then relaxed it for up to 12 steps, towards 0.12 eV/Å. Atoms tagged 0 stayed where the potentials put them, and those tagged 2 moved as one body. A threshold shift is the vacuum step of a blank, which is the same stack with a layer of HfO₂, less this stack's. The learned potential is poor for open 4f shells, so it melted Lu in place of Yb, and only the DFT relaxation tells the two apart. There Yb is trivalent, with its 4f electrons held in the core, so their levels are left out of the gap. Our DFT code has no PAW file of Eu, Gd or Yb with 4f in the core, so VASP calculated these cells. The undoped ones are our DFT code's.", "check_against_measurements": "This method missed its check: for six elements, differences between mean shifts were 0.32 V off, where 0.25 was allowed and predicting no change gives 0.44. That supports a large change's direction, and not its size. The other quantities are unchecked. No measured shift was compared for Lu. No measured shift was compared for Yb.", "limits": "There is no silicon channel, gate metal or fixed charge, and the layer was put at the interface by hand. The potentials have no explicit long-range electrostatics. PET-MAD's energies favour large dipoles more than r²SCAN's do, so it probably exaggerates differences between layers. The slab's free faces can set its gap. The melt's height is fixed by an assumed volume for each oxide, which the added thickness mostly repeats.", "note": "This is one small glass. Its step scatters from glass to glass by 0.6 to 1.2 V, depending on the layer, so only the mean of many is a prediction. A state's shares are of its weight inside VASP's PAW spheres, and another division would give other shares.", "zero_of_the_shifts": "The blank only adds HfO₂ to HfO₂, which should shift nothing, yet its vacuum step lies 0.26 ± 0.05 V from that of the stack with no layer, for an unknown cause. So the zero of these shifts is unsure by about that much, and those from the blank were mostly more negative than the measured ones.", "threshold_shift_of_all_cells_V": {"mean": -0.288, "standard_error": 0.083, "cells": 128, "mean_from_the_stack_with_no_layer": -0.023}, "r2SCAN": {"vacuum_step_hafnia_less_silica_eV": -0.191, "slab_gap_eV": 3.739, "highest_filled_state_shares": {"Si": 0.0, "O": 0.89, "Hf": 0.06, "Lu": 0.03, "Yb": 0.02}, "lowest_empty_state_shares": {"Si": 0.38, "O": 0.57, "Hf": 0.0, "Lu": 0.01, "Yb": 0.05}, "threshold_shift_V": -1.435, "largest_force_left_eV_per_angstrom": 0.407, "dopants": {"Lu": {"effective_coordination_number": 4.74, "oxygen_bond_angstrom": 2.146, "share_of_its_oxygens_on_Si": 0.2, "share_of_its_oxygens_on_Hf": 0.7}, "Yb": {"effective_coordination_number": 4.91, "oxygen_bond_angstrom": 2.169, "share_of_its_oxygens_on_Si": 0.53, "share_of_its_oxygens_on_Hf": 0.58}}, "Si_O_Si_bridges": 42, "oxygens_on_one_Si": 12, "O_O_bonds": 0}, "structure_from_the_learned_potentials": {"cell_angstrom": [10.5, 10.5, 29.0], "elements": "Si Si O O Si O O Si O Si Si Si O O O O Si Si O O O O Si O O O O O Si O Si O O O O O Si O Si O Si O O O O O O O O O Si O Si Si Si Si O Si O O O O O Si Si O O O O O O Si O O O O O O Hf O O O O O Hf O O Hf O Hf O O Hf O O O Hf Hf O Hf Hf O O Hf O O O O Hf Hf O Hf Hf Hf O O O O Hf O O O O O O O Hf O Hf Hf O O Hf O O O O Hf Hf Hf O Hf O O O O Lu Lu O O O Yb Yb Yb O O O Lu O O O Lu Yb O", "tags": "10011110111001011101001010100101101010011100011111101000111000010011101011221221211222222111112112122221121222212121111222111111212221212121112211111111111111111111", "positions_angstrom": [[5.274, 4.692, 13.729], [10.06, 7.42, 6.223], [2.42, 7.739, 7.362], [3.348, 7.977, 9.671], [8.222, 3.087, 17.137], [0.755, 3.338, 9.496], [3.826, 4.356, 12.898], [6.4, 3.985, 6.77], [5.612, 10.028, 10.506], [5.14, 10.176, 14.569], [9.176, 0.701, 11.805], [7.18, 6.887, 5.917], [9.618, 8.591, 7.275], [5.826, 9.899, 13.13], [2.889, 2.609, 8.286], [0.571, 9.435, 9.505], [1.19, 2.343, 10.751], [7.68, 4.852, 9.426], [6.654, 5.325, 5.827], [0.118, 3.846, 13.194], [2.307, 5.9, 5.566], [6.117, 7.909, 5.186], [3.284, 4.71, 11.357], [0.992, 3.598, 6.76], [4.037, 4.165, 9.986], [8.722, 7.001, 5.357], [9.888, 7.189, 10.414], [6.251, 1.048, 8.334], [8.091, 9.01, 7.64], [2.132, 3.348, 11.622], [3.432, 8.661, 8.212], [2.074, 1.021, 10.38], [1.457, 8.249, 11.654], [0.709, 1.144, 8.207], [8.834, 4.439, 10.339], [4.889, 4.062, 7.339], [5.952, 6.226, 11.421], [2.571, 5.163, 8.04], [4.986, 8.916, 5.811], [2.109, 5.917, 11.25], [1.558, 0.124, 9.118], [6.629, 2.818, 17.607], [0.806, 8.001, 5.319], [0.138, 6.085, 6.984], [6.625, 2.439, 6.188], [9.712, 9.596, 11.758], [7.853, 0.906, 10.799], [6.324, 5.033, 12.451], [5.475, 3.383, 14.607], [6.53, 5.804, 9.931], [2.931, 7.517, 11.194], [2.778, 10.134, 8.204], [0.086, 8.559, 10.768], [1.266, 2.675, 8.095], [3.678, 4.028, 8.406], [6.469, 0.862, 6.709], [4.317, 6.222, 11.312], [5.399, 9.068, 11.824], [10.308, 1.728, 11.254], [7.447, 4.266, 7.969], [7.717, 10.283, 6.653], [4.834, 8.659, 7.418], [3.55, 8.438, 5.125], [6.86, 0.194, 9.695], [1.484, 5.181, 6.814], [7.299, 7.582, 7.403], [1.187, 10.328, 14.156], [7.805, 9.493, 9.133], [1.926, 7.906, 14.789], [5.354, 0.035, 5.784], [3.851, 0.684, 14.606], [2.321, 7.546, 5.747], [9.224, 6.027, 19.05], [6.581, 9.934, 18.408], [3.633, 4.467, 23.824], [6.078, 7.961, 23.872], [9.792, 6.493, 13.206], [6.398, 6.209, 22.06], [7.515, 0.961, 22.34], [3.786, 0.269, 17.216], [3.677, 6.206, 21.864], [2.34, 10.495, 19.261], [4.747, 7.964, 19.336], [8.932, 9.709, 21.863], [7.515, 4.46, 22.346], [8.886, 7.962, 23.821], [3.632, 0.962, 23.815], [2.266, 7.958, 22.342], [6.073, 0.957, 23.865], [0.434, 6.072, 19.955], [4.959, 1.288, 19.72], [9.378, 9.608, 15.195], [8.109, 9.653, 19.658], [6.268, 0.377, 15.484], [8.879, 0.963, 23.816], [3.446, 2.954, 17.272], [0.865, 9.284, 18.627], [10.18, 6.209, 23.449], [8.94, 3.098, 18.586], [2.266, 4.46, 22.346], [4.931, 9.707, 23.443], [6.397, 2.711, 22.058], [1.152, 9.71, 22.062], [8.558, 6.649, 17.336], [9.152, 8.708, 18.125], [6.077, 4.456, 23.875], [1.146, 7.918, 20.09], [8.925, 2.714, 21.864], [4.929, 6.208, 23.451], [2.263, 0.961, 22.344], [3.676, 2.717, 21.865], [5.929, 6.381, 19.773], [7.518, 7.959, 22.345], [6.147, 2.914, 19.667], [1.147, 6.209, 22.054], [7.738, 1.191, 20.232], [1.047, 2.453, 19.001], [2.16, 8.424, 17.307], [9.814, 2.1, 19.951], [8.884, 4.467, 23.821], [3.679, 9.707, 21.859], [1.146, 2.71, 22.054], [0.906, 0.022, 16.835], [7.243, 4.472, 20.335], [1.235, 5.798, 18.148], [7.392, 7.879, 20.276], [10.202, 0.916, 15.02], [7.345, 7.814, 16.123], [10.178, 9.709, 23.451], [1.811, 6.575, 16.384], [0.828, 7.957, 23.871], [0.822, 0.961, 23.873], [4.928, 2.71, 23.45], [4.518, 8.854, 15.311], [0.826, 4.457, 23.872], [1.503, 5.007, 15.152], [3.635, 7.96, 23.814], [4.423, 10.02, 19.039], [10.177, 2.71, 23.448], [2.049, 1.562, 17.591], [10.004, 0.186, 19.482], [2.523, 9.673, 15.566], [6.402, 9.708, 22.052], [8.925, 6.211, 21.863], [10.146, 6.821, 16.029], [8.743, 1.786, 16.296], [1.982, 3.376, 14.007], [0.036, 8.373, 13.932], [5.204, 6.045, 14.53], [6.374, 7.752, 11.688], [9.049, 1.092, 13.345], [5.078, 2.078, 16.178], [9.891, 5.065, 14.745], [10.379, 5.408, 11.526], [1.804, 4.622, 20.337], [6.599, 6.189, 17.956], [1.26, 2.202, 15.654], [7.769, 9.787, 16.508], [3.881, 8.565, 12.066], [3.618, 5.953, 17.008], [8.493, 4.535, 16.402], [3.008, 4.576, 18.564], [5.321, 7.039, 16.294], [4.878, 4.519, 19.541]]}, "structure_after_r2SCAN": {"cell_angstrom": [10.5, 10.5, 29.0], "elements": "Si Si O O Si O O Si O Si Si Si O O O O Si Si O O O O Si O O O O O Si O Si O O O O O Si O Si O Si O O O O O O O O O Si O Si Si Si Si O Si O O O O O Si Si O O O O O O Si O O O O O O Hf O O O O O Hf O O Hf O Hf O O Hf O O O Hf Hf O Hf Hf O O Hf O O O O Hf Hf O Hf Hf Hf O O O O Hf O O O O O O O Hf O Hf Hf O O Hf O O O O Hf Hf Hf O Hf O O O O Lu Lu O O O Yb Yb Yb O O O Lu O O O Lu Yb O", "tags": "10011110111001011101001010100101101010011100011111101000111000010011101011221221211222222111112112122221121222212121111222111111212221212121112211111111111111111111", "positions_angstrom": [[5.21, 4.917, 13.732], [10.06, 7.42, 6.223], [2.42, 7.739, 7.362], [3.333, 7.989, 9.655], [7.957, 3.608, 17.054], [0.787, 3.375, 9.481], [3.775, 4.495, 12.92], [6.4, 3.985, 6.77], [5.555, 10.049, 10.453], [4.856, 10.554, 14.462], [9.091, 0.86, 11.757], [7.18, 6.887, 5.917], [9.618, 8.591, 7.275], [5.583, 10.164, 13.066], [2.889, 2.609, 8.286], [0.544, 9.531, 9.508], [1.184, 2.419, 10.779], [7.685, 4.946, 9.397], [6.654, 5.325, 5.827], [-0.035, 4.127, 13.188], [2.307, 5.9, 5.566], [6.117, 7.909, 5.186], [3.254, 4.769, 11.354], [0.992, 3.598, 6.76], [4.01, 4.184, 9.993], [8.722, 7.001, 5.357], [9.735, 7.37, 10.332], [6.251, 1.048, 8.334], [8.091, 9.01, 7.64], [2.078, 3.456, 11.668], [3.432, 8.661, 8.212], [2.074, 1.094, 10.396], [1.368, 8.281, 11.586], [0.709, 1.144, 8.207], [8.911, 4.616, 10.25], [4.889, 4.062, 7.339], [5.912, 6.347, 11.406], [2.571, 5.163, 8.04], [4.986, 8.916, 5.811], [2.075, 5.979, 11.237], [1.584, 0.17, 9.14], [6.391, 3.349, 17.577], [0.806, 8.001, 5.319], [0.138, 6.085, 6.984], [6.625, 2.439, 6.188], [9.646, 9.751, 11.754], [7.805, 0.988, 10.711], [6.283, 5.172, 12.458], [5.478, 3.681, 14.681], [6.533, 5.887, 9.935], [2.856, 7.573, 11.173], [2.778, 10.134, 8.204], [-0.002, 8.684, 10.76], [1.266, 2.675, 8.095], [3.678, 4.028, 8.406], [6.469, 0.862, 6.709], [4.283, 6.289, 11.266], [5.286, 9.179, 11.824], [10.275, 1.83, 11.232], [7.447, 4.266, 7.969], [7.717, 10.283, 6.653], [4.834, 8.659, 7.418], [3.55, 8.438, 5.125], [6.821, 0.2, 9.675], [1.484, 5.181, 6.814], [7.299, 7.582, 7.403], [0.866, 10.736, 14.076], [7.776, 9.497, 9.124], [1.633, 8.375, 14.719], [5.354, 0.035, 5.784], [3.565, 1.054, 14.445], [2.321, 7.546, 5.747], [8.975, 6.636, 18.926], [6.307, 10.51, 18.3], [3.337, 5.072, 23.688], [5.783, 8.567, 23.736], [9.659, 6.814, 13.112], [6.102, 6.815, 21.924], [7.219, 1.567, 22.204], [3.502, 0.767, 17.075], [3.382, 6.812, 21.728], [2.053, 11.032, 19.112], [4.48, 8.533, 19.197], [8.636, 10.314, 21.727], [7.22, 5.066, 22.21], [8.59, 8.567, 23.685], [3.336, 1.568, 23.679], [1.971, 8.564, 22.206], [5.778, 1.562, 23.729], [0.171, 6.636, 19.838], [4.664, 1.867, 19.499], [9.109, 10.062, 15.202], [7.832, 10.253, 19.544], [5.975, 0.761, 15.381], [8.584, 1.569, 23.68], [3.138, 3.465, 17.061], [0.548, 9.834, 18.496], [9.884, 6.815, 23.313], [8.755, 3.636, 18.461], [1.971, 5.066, 22.21], [4.636, 10.313, 23.307], [6.101, 3.317, 21.922], [0.856, 10.316, 21.926], [8.273, 7.114, 17.206], [8.871, 9.288, 18.03], [5.782, 5.062, 23.739], [0.85, 8.483, 19.955], [8.63, 3.32, 21.728], [4.633, 6.813, 23.315], [1.968, 1.567, 22.208], [3.381, 3.323, 21.729], [5.648, 6.94, 19.668], [7.222, 8.564, 22.209], [5.837, 3.492, 19.616], [0.852, 6.814, 21.919], [7.462, 1.78, 20.125], [0.85, 3.032, 18.882], [1.826, 8.923, 17.21], [9.61, 2.684, 19.849], [8.588, 5.072, 23.685], [3.384, 10.312, 21.723], [0.851, 3.315, 21.918], [0.625, 0.534, 16.728], [6.961, 5.074, 20.206], [0.951, 6.277, 18.046], [7.085, 8.49, 20.161], [9.928, 1.344, 14.941], [7.056, 8.284, 16.021], [9.883, 10.314, 23.315], [1.533, 7.059, 16.303], [0.533, 8.563, 23.735], [0.527, 1.567, 23.737], [4.633, 3.315, 23.314], [4.213, 9.25, 15.23], [0.531, 5.063, 23.736], [1.288, 5.465, 15.1], [3.34, 8.566, 23.678], [4.123, 10.556, 18.911], [9.882, 3.316, 23.312], [1.777, 2.068, 17.47], [9.744, 0.784, 19.371], [2.23, 10.124, 15.456], [6.107, 10.314, 21.916], [8.63, 6.817, 21.727], [9.858, 7.294, 15.867], [8.471, 2.352, 16.143], [1.824, 3.782, 14.045], [-0.317, 8.719, 13.988], [5.061, 6.331, 14.426], [6.293, 7.873, 11.752], [8.808, 1.334, 13.238], [4.885, 2.443, 16.237], [9.683, 5.432, 14.694], [10.327, 5.655, 11.519], [1.564, 5.199, 20.23], [6.331, 6.71, 17.869], [0.967, 2.649, 15.561], [7.463, 10.225, 16.428], [3.779, 8.64, 12.035], [3.332, 6.456, 16.908], [8.206, 5.075, 16.341], [2.716, 5.049, 18.44], [5.066, 7.434, 16.152], [4.579, 5.076, 19.412]]}, "run_times": ["melt and quench of 2 cells with the learned potential PET-MAD, 64 runs (164 atoms): 2,031 to 5,452 s each on 4 vCPUs (AMD EPYC, Intel Xeon).", "r²SCAN relaxation in VASP, 128 runs (164 atoms): 2,058 to 8,592 s each on 16 vCPUs (AMD EPYC, Intel Xeon).", "HSE06 single point in VASP, 4 runs (164 atoms): 1,301 to 2,022 s each on 16 vCPUs (AMD EPYC, Intel Xeon)."]}